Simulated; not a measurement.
{"formula": "Rb3Pr3ZrS8", "space_group": "R-3m", "property": "refractive index and optical absorption", "method": {"name": "r²SCAN+rVV10 by independent particles, moved to HSE06's gap, without excitons, local fields, phonons or spin–orbit coupling", "program": "our DFT code", "known_error": "We have no test with 4f electrons held in the core, and in our tests on 54 other crystals with direct gaps over 1.2 eV, it missed the refractive index measured below the gap by 3% on average."}, "notes": ["The 4f electrons of Pr are held in the core, so every transition from or to them is missing, and the real crystal can absorb light below these onsets.", "The onsets share the error of HSE06's gap. In our tests on six semiconductors with 4f electrons in the core, HSE06's gap was narrower than the measured one, mostly an edge of absorption, by 0.35 eV on average and by up to 0.6.", "The remaining notes are on the crystal's structure and ground state.", "Pr is calculated as trivalent, with its 4f electrons held in the core, so their moment and levels are left out. Its PAW file is pslibrary's, regenerated with an added f projector that was set by agreement with VASP.", "The gap in r²SCAN+rVV10 is usually too narrow, but the 4f levels that are left out, above all Pr's and Tb's, can really lie inside a wide gap, and make the real one narrower still."], "structure": {"cell": {"a": 8.217, "c": 23.239}, "sites": [["Rb", "9d", 0.5, 0, 0.5], ["Pr", "9e", 0.5, 0, 0], ["Zr", "3a", 0, 0, 0], ["S", "6c", 0, 0, 0.2659], ["S", "18h", 0.1527, 0.8473, 0.0627]], "relaxed_in": "r²SCAN+rVV10", "starting_structure": "a calculated one from the Alexandria database"}, "values": {"refractive_index_at_long_wavelengths": 2.21, "electronic_permittivity": 4.87, "refractive_index_at_589_nm": 2.35, "refractive_index_at_589_nm_by_polarisation": {"across c": 2.42, "along c": 2.2}, "birefringence_at_long_wavelengths": 0.162, "birefringence_at_589_nm": 0.217, "abbe_number": null, "onset_of_direct_absorption_at_1_per_μm_eV": 3.14, "onset_above_band_gap_eV": 0.44, "onset_of_direct_absorption_at_10_per_μm_eV": 3.43, "direct_absorption_at_589_nm_per_μm": 0, "efficiency_of_an_ideal_solar_cell_0.5_μm_thick_by_direct_absorption_percent": 3.5}, "ground_state": {"method": "r²SCAN+rVV10", "program": "our DFT code", "energy_above_hull_meV_per_atom": 30, "magnetic_order_without_4f_moments": "none"}, "notes_on_the_results": {"notes": ["Every transition is moved up by 0.57 eV, which makes the least direct gap 2.71 eV, as in HSE06. That is also its band gap.", "The transition across r²SCAN+rVV10's least direct gap, at Γ, is weak: its Kane energy 2|p|²/m is 0.02 eV, as a mean over polarisations (0.03 across c and 0.00 along c). That is summed over the 2 transitions within about 0.03 eV of the lowest. The first transition at that point whose mean Kane energy is 1 eV or more lies 0.47 eV higher.", "Direct absorption that is under 1 per μm, but can still matter in a thick piece, begins at the least direct gap of 2.71 eV.", "Some polarisation reaches 1 per μm at 3.13 eV, and at 3.31 eV all of them do, a spread of 0.17 eV. By axis, it is first reached at 3.13 eV across c and 3.31 eV along c.", "Up to 10 eV, the mean ε₂, smoothed by 0.1 eV, has peaks of 6.5 at 3.9 eV and 7.6 at 6.9 eV.", "The mean index rises by 0.1351 from 656 to 486 nm, for an Abbe number of 10.0, which doesn't count, since the crystal absorbs at or near those wavelengths.", "Sunlight (AM1.5G) offers 3.9 mA/cm² above the band gap of 2.71 eV, of which a film 500 nm thick on a mirror, with no reflection at its front, absorbs 1.6. With only the radiative loss of a perfect absorber with that gap, a film's efficiency would be 3.5%."]}, "run_times": {"this_property": ["Our DFT code, HSE06 single point with band energies (15 atoms, 25 k-points, bands at 3 k-points): 2.2 min on 16 vCPUs (Intel Xeon).", "Our DFT code, r²SCAN+rVV10 single point with independent-particle optics (15 atoms, 50 k-points, 160 bands, k·p interpolation between the k-points): 98 s on 4 vCPUs (Intel Xeon).", "Our DFT code, r²SCAN+rVV10 single point with independent-particle optics (15 atoms, 50 k-points, 1 k-point for the optics, 49 empty bands): 58 s on 4 vCPUs (Intel Xeon).", "Together these used 46 vCPU-minutes."]}}